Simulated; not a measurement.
{"formula": "Mg2GeSe4", "space_group": "Pnma", "property": "cell", "units": {"volume": "Å³ per atom", "a": "Å", "b": "Å", "c": "Å"}, "notes": ["A calculated cell leaves out zero-point and thermal expansion, unless its method names them.", "The starting structure is a calculated one from the Materials Project, with 28 atoms in the primitive cell.", "A method without structure_from relaxed the crystal itself. Its time sums all of its runs on this crystal, with any search of magnetic orders. A method with structure_from starts from that ground state, whose runs its time leaves out, and so does one with relaxed_again_from, which then relaxes the crystal by its own method. Runs on elements and free atoms, which many crystals share, are mostly left out too. Machines differ, so like runs' times can differ severalfold. K-points are counted before symmetry."], "calculated": {"the local density approximation": [{"method": "LDA", "program": "our DFT code", "values": {"volume": 22.86, "a": 13.257, "b": 7.729, "c": 6.247}, "vCPU_hours": 0.25, "longest_run": "Our DFT code, LDA single point (28 atoms, 18 k-points, spin-polarised): 27 s on 4 vCPUs (AMD EPYC)"}], "GGAs": [{"method": "AM05", "program": "VASP 6.6.1", "values": {"volume": 23.95, "a": 13.496, "b": 7.86, "c": 6.322}}, {"method": "BLYP", "program": "our DFT code", "values": {"volume": 25.97, "a": 13.872, "b": 8.079, "c": 6.488}, "vCPU_hours": 0.3, "longest_run": "Our DFT code, BLYP single point (28 atoms, 18 k-points, spin-polarised): 41 s on 4 vCPUs (AMD EPYC)"}, {"method": "PBE", "program": "VASP 6.6.1", "values": {"volume": 24.71, "a": 13.637, "b": 7.94, "c": 6.389}}, {"method": "PBE", "program": "our DFT code", "values": {"volume": 24.67, "a": 13.623, "b": 7.941, "c": 6.386}, "vCPU_hours": 0.28, "longest_run": "Our DFT code, PBE single point (28 atoms, 18 k-points, spin-polarised): 41 s on 4 vCPUs (AMD EPYC)"}, {"method": "PBEsol", "program": "our DFT code", "values": {"volume": 23.65, "a": 13.419, "b": 7.824, "c": 6.309}, "vCPU_hours": 0.27, "longest_run": "Our DFT code, PBEsol single point (28 atoms, 18 k-points, spin-polarised): 29 s on 4 vCPUs (AMD EPYC)"}, {"method": "PBEsol", "program": "VASP 6.6.1", "values": {"volume": 23.68, "a": 13.433, "b": 7.822, "c": 6.312}}, {"method": "revPBE", "program": "our DFT code", "values": {"volume": 25.42, "a": 13.772, "b": 8.027, "c": 6.438}, "vCPU_hours": 0.34, "longest_run": "Our DFT code, revPBE single point (28 atoms, 18 k-points, spin-polarised): 42 s on 4 vCPUs (AMD EPYC)"}, {"method": "RPBE", "program": "our DFT code", "values": {"volume": 25.65, "a": 13.816, "b": 8.054, "c": 6.454}, "vCPU_hours": 0.29, "longest_run": "Our DFT code, RPBE single point (28 atoms, 18 k-points, spin-polarised): 41 s on 4 vCPUs (AMD EPYC)"}], "GGAs with dispersion forces": [{"method": "BEEF-vdW", "program": "VASP 6.6.1", "values": {"volume": 25.05, "a": 13.701, "b": 7.964, "c": 6.427}}, {"method": "optB86b-vdW", "program": "VASP 6.6.1", "values": {"volume": 24.05, "a": 13.495, "b": 7.849, "c": 6.356}}, {"method": "optB88-vdW", "program": "VASP 6.6.1", "values": {"volume": 24.34, "a": 13.55, "b": 7.879, "c": 6.383}}, {"method": "PBE+D3", "program": "our DFT code", "values": {"volume": 23.45, "a": 13.367, "b": 7.778, "c": 6.316}, "vCPU_hours": 0.36, "longest_run": "Our DFT code, PBE+D3 single point (28 atoms, 18 k-points, spin-polarised): 41 s on 4 vCPUs (AMD EPYC)"}, {"method": "rev-vdW-DF2", "program": "VASP 6.6.1", "values": {"volume": 24.12, "a": 13.509, "b": 7.859, "c": 6.361}}, {"method": "revPBE+D3", "program": "our DFT code", "values": {"volume": 22.96, "a": 13.251, "b": 7.704, "c": 6.297}, "vCPU_hours": 0.34, "longest_run": "Our DFT code, revPBE+D3 single point (28 atoms, 18 k-points, spin-polarised): 40 s on 4 vCPUs (AMD EPYC)"}, {"method": "rVV10", "program": "VASP 6.6.1", "values": {"volume": 24.82, "a": 13.633, "b": 7.929, "c": 6.428}}, {"method": "vdW-DF-cx", "program": "VASP 6.6.1", "values": {"volume": 23.91, "a": 13.468, "b": 7.839, "c": 6.342}}, {"method": "vdW-DF2", "program": "VASP 6.6.1", "values": {"volume": 26.19, "a": 13.894, "b": 8.073, "c": 6.537}}, {"method": "vdW-DF3-opt2", "program": "VASP 6.6.1", "values": {"volume": 23.97, "a": 13.476, "b": 7.845, "c": 6.349}}], "meta-GGAs": [{"method": "LAK", "program": "VASP 6.6.1", "values": {"volume": 24.54, "a": 13.603, "b": 7.904, "c": 6.392}}, {"method": "MS2", "program": "VASP 6.6.1", "values": {"volume": 23.77, "a": 13.461, "b": 7.825, "c": 6.318}}, {"method": "OFR2", "program": "VASP 6.6.1", "values": {"volume": 23.34, "a": 13.368, "b": 7.774, "c": 6.289}}, {"method": "revTPSS", "program": "VASP 6.6.1", "values": {"volume": 24.05, "a": 13.507, "b": 7.857, "c": 6.347}}, {"method": "r²SCAN", "program": "our DFT code", "values": {"volume": 24.02, "a": 13.503, "b": 7.856, "c": 6.341}, "vCPU_hours": 0.33, "longest_run": "Our DFT code, r²SCAN single point (28 atoms, 18 k-points, spin-polarised): 48 s on 4 vCPUs (AMD EPYC)"}, {"method": "r²SCAN", "program": "VASP 6.6.1", "values": {"volume": 23.94, "a": 13.49, "b": 7.844, "c": 6.335}}, {"method": "r²SCAN", "program": "ABINIT 10.8.3", "values": {"volume": 24.06, "a": 13.511, "b": 7.858, "c": 6.344}}, {"method": "r²SCAN+D3", "program": "our DFT code", "values": {"volume": 23.51, "a": 13.395, "b": 7.791, "c": 6.308}, "vCPU_hours": 0.52, "longest_run": "Our DFT code, r²SCAN+D3 single point (28 atoms, 18 k-points, spin-polarised): 38 s on 4 vCPUs (AMD EPYC)"}, {"method": "r²SCAN+D4", "program": "our DFT code", "values": {"volume": 23.68, "a": 13.431, "b": 7.813, "c": 6.319}, "vCPU_hours": 0.29, "longest_run": "Our DFT code, r²SCAN+D4 single point (28 atoms, 18 k-points, spin-polarised): 38 s on 4 vCPUs (AMD EPYC)"}, {"method": "r²SCAN+rVV10", "program": "our DFT code", "values": {"volume": 23.66, "a": 13.425, "b": 7.81, "c": 6.319}, "vCPU_hours": 0.36, "longest_run": "Our DFT code, r²SCAN+rVV10 single point (28 atoms, 18 k-points, spin-polarised): 21 s on 16 vCPUs (Intel Xeon)"}, {"method": "r²SCAN-L", "program": "VASP 6.6.1", "values": {"volume": 23.81, "a": 13.464, "b": 7.822, "c": 6.331}}, {"method": "SCAN", "program": "VASP 6.6.1", "values": {"volume": 23.82, "a": 13.469, "b": 7.828, "c": 6.327}}], "hybrid functionals": [{"method": "B3LYP", "program": "our DFT code", "values": {"volume": 25.09, "a": 13.716, "b": 7.981, "c": 6.418}, "vCPU_hours": 1.4, "longest_run": "Our DFT code, B3LYP relaxation (28 atoms, 8 k-points, 6 steps): 91 s on 16 vCPUs (AMD EPYC)"}, {"method": "HSE06", "program": "our DFT code", "values": {"volume": 24.04, "a": 13.52, "b": 7.865, "c": 6.329}, "vCPU_hours": 1.3, "longest_run": "Our DFT code, HSE06 relaxation (28 atoms, 8 k-points, 5 steps): 2.1 min on 16 vCPUs (Intel Xeon)"}, {"method": "HSE06", "program": "VASP 6.6.1", "values": {"volume": 23.98, "a": 13.536, "b": 7.836, "c": 6.33}}, {"method": "HSE06+D3", "program": "our DFT code", "values": {"volume": 22.72, "a": 13.231, "b": 7.69, "c": 6.254}, "vCPU_hours": 1.2, "longest_run": "Our DFT code, HSE06+D3 relaxation (28 atoms, 8 k-points, 6 steps): 84 s on 16 vCPUs (AMD EPYC)"}, {"method": "HSEsol", "program": "our DFT code", "values": {"volume": 23.4, "a": 13.386, "b": 7.79, "c": 6.284}, "vCPU_hours": 7.0, "longest_run": "Our DFT code, HSEsol relaxation (28 atoms, 8 k-points, 5 steps): 16 min on 16 vCPUs (Intel Xeon)"}, {"method": "PBE0", "program": "our DFT code", "values": {"volume": 24.02, "a": 13.517, "b": 7.862, "c": 6.329}, "vCPU_hours": 1.3, "longest_run": "Our DFT code, PBE0 relaxation (28 atoms, 8 k-points, 5 steps): 91 s on 16 vCPUs (AMD EPYC)"}, {"method": "r²SCAN0", "program": "our DFT code", "values": {"volume": 23.71, "a": 13.446, "b": 7.821, "c": 6.314}, "vCPU_hours": 1.4, "longest_run": "Our DFT code, r²SCAN0 relaxation (28 atoms, 8 k-points, 5 steps): 2.3 min on 16 vCPUs (AMD EPYC)"}, {"method": "r²SCANh", "program": "our DFT code", "values": {"volume": 23.89, "a": 13.481, "b": 7.841, "c": 6.329}, "vCPU_hours": 1.2, "longest_run": "Our DFT code, r²SCANh relaxation (28 atoms, 8 k-points, 5 steps): 85 s on 16 vCPUs (AMD EPYC)"}]}}